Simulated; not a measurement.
{"formula": "Sc3CuAl3Si2", "space_group": "P-62m", "property": "Bader charges", "method": {"name": "r²SCAN, with Bader's analysis of the density", "program": "our DFT code", "known_error": "In our tests on over 100 crystals, our DFT code's and VASP's mean charges of an element differed by 0.01 e in the median, and by about 0.3 e at most, in perchlorates, where our DFT code's match a calculation with all the electrons."}, "notes": ["A Bader charge is not an oxidation state: in a salt it's usually smaller, and in an alloy it also counts how the atoms share the space.", "Our own script averages the atoms' charges, and gives any maximum of the density on a bond between two like atoms of a non-metal or metalloid to those atoms.", "Electrons between the atoms, as in an electride, count as an atom's unless the density has a maximum there."], "structure": {"cell": {"a": 6.637, "c": 3.945}, "sites": [["Sc", "3f", 0.4084, 0, 0], ["Cu", "1a", 0, 0, 0], ["Al", "3g", 0.7589, 0, 0.5], ["Si", "2d", "1/3", "2/3", 0.5]], "relaxed_in": "r²SCAN", "starting_structure": "a calculated one from the Alexandria database"}, "values": {"mean_charges_e": {"Sc": 1.48, "Cu": -2.52, "Al": 1.04, "Si": -2.52}, "mean_basin_volumes_Å3": {"Sc": 11.4, "Cu": 24.4, "Al": 11.4, "Si": 28.8}}, "ground_state": {"method": "r²SCAN", "program": "our DFT code", "energy_above_hull_meV_per_atom": 0, "magnetic_order": "none"}, "run_times": {"this_property": ["Our DFT code, r²SCAN single point with Bader charges (9 atoms, 832 k-points): 36 s on 4 vCPUs (AMD EPYC)."]}}